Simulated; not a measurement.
{"formula": "Ag2AuSb", "space_group": "P4/mmm", "property": "relaxed structure and formation energy", "method": {"name": "r²SCAN", "program": "dft", "known_error": "On compounds other than oxides and halides in our tests, it missed measured formation enthalpies by 0.06 eV per atom and volumes by 1.6% on average. Its competing phases and elements may have used any of our builds. Put on one zero, their energies agreed within 0.13 meV per atom in nine of ten, but about one magnetic run in fifty ended in another state."}, "notes": ["A learned potential took the relaxation's first steps, and DFT finished it. No distortion of lower symmetry was looked for, except any that an order of spins or orbitals brings, so the crystal may be unstable against one.", "The values with spin–orbit coupling rest on a further run, with no atom moved. All the others leave it out.", "The hull is built from a list of measured and predicted phases of these elements, in the same method. Most of those were relaxed by a learned potential and then loosely by DFT, which in a few left the potential's cell as it was.", "In our tests the cohesive energies of 22 transition metals missed by 0.4 eV per atom on average, and a compound carries its elements' errors in proportion.", "The states at the Fermi level are averaged over about 0.1 eV.", "The formation energy is relative to fcc Ag, fcc Au and rhombohedral Sb.", "Our list of phases has no other structure of this formula, so none was compared."], "structure": {"cell": {"a": 4.209, "c": 4.361}, "sites": [["Ag", "2e", 0, 0.5, 0.5], ["Au", "1a", 0, 0, 0], ["Sb", "1c", 0.5, 0.5, 0]], "relaxed_in": "r²SCAN", "before_relaxation": {"source": "a calculated one from the Alexandria database", "space_group": "P4/mmm", "cell": {"a": 4.27, "c": 4.355}, "sites": [["Ag", "2e", 0, 0.5, 0.5], ["Au", "1a", 0, 0, 0], ["Sb", "1c", 0.5, 0.5, 0]]}}, "values": {"formation_energy_eV_per_atom": 0.04, "energy_above_hull_meV_per_atom": 94, "cohesive_energy_eV_per_atom": 2.89, "band_gap_eV": 0.0, "states_at_fermi_level_per_eV_per_atom": 0.3, "unenhanced_sommerfeld_coefficient_mJ_per_K2_per_mol_of_atoms": 0.7, "density_g_per_cm3": 11.49, "volume_Å3_per_atom": 19.32, "magnetic_order": "none", "formation_energy_with_spin_orbit_eV_per_atom": 0.047, "band_gap_with_spin_orbit_eV": 0.0, "states_at_fermi_level_with_spin_orbit_per_eV_per_atom": 0.3, "dimensions_of_bonding": 3, "is_polar": false, "nearest_neighbours_Å": {"Ag–Ag": 2.98, "Au–Sb": 2.98}, "neighbours": {"Ag": "4 Ag at 2.98 Å, 4 Au at 3.03 Å and 4 Sb at 3.03 Å [cuboctahedron]", "Au": "4 Sb at 2.98 Å and 8 Ag at 3.03 Å [cuboctahedron]", "Sb": "4 Au at 2.98 Å and 8 Ag at 3.03 Å [cuboctahedron]"}, "lowest_mixture_of_other_formulas": [{"formula": "Ag3Au", "space_group": "Pm-3m", "share_of_atoms": 0.667, "formation_energy_eV_per_atom": -0.059, "structure_is_from": "the Materials Project"}, {"formula": "AuSb2", "space_group": "Pa-3", "share_of_atoms": 0.25, "formation_energy_eV_per_atom": -0.059, "structure_is_from": "the Materials Project"}, {"formula": "Sb", "share_of_atoms": 0.083}], "energy_above_that_mixture_meV_per_atom": 94}, "notes_on_the_results": {"notes": ["No lower state came from starting with parallel spins."]}, "run_times": {"relaxation_and_ground_state": ["The learned potential PET-MAD, first guess at the structure, which DFT may not use (4 atoms): 17 s on 4 vCPUs (AMD EPYC).", "r²SCAN single point, 4 runs (4 atoms): from 5 s (392 k-points, light settings) to 8 s (392 k-points, spin-polarised, light settings) on 4 vCPUs (AMD EPYC), summing to 27 s.", "r²SCAN relaxation (4 atoms, 490 k-points, 5 steps): 11 s on 4 vCPUs (AMD EPYC).", "r²SCAN relaxation (4 atoms, 2,662 k-points, 6 steps): 13 s on 16 vCPUs (AMD EPYC).", "r²SCAN single point with band energies (4 atoms, 588 k-points, bands at 250 k-points): 10 s on 4 vCPUs (AMD EPYC).", "r²SCAN single point with density of states (4 atoms, 2,000 k-points): 25 s on 4 vCPUs (AMD EPYC).", "r²SCAN+SOC single point with density of states (4 atoms, 2,000 k-points): 22 s on 16 vCPUs (AMD EPYC).", "Together these used 15 vCPU-minutes."]}}